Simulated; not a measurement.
{"material": "amorphous Al₄₉Zn₄₀Si₁₁ oxide", "family": "silicate glasses and oxynitrides", "design": {"base": "Al", "second": "Zn", "second_percent": 40, "third": "Si", "third_percent": 11, "fourth": null, "fourth_percent": 0, "nitrogen": 0}, "nominal_atomic_percent": {"Al": 20.81, "O": 57.54, "Si": 4.67, "Zn": 16.99}, "method": "One cell of this glass, which learned potentials quenched from the melt and DFT then relaxed. One cell's values scatter about the glass's. Springs kept the hot anions from pairing. So fast a quench leaves more disorder than a real glass has, and the composition may really crystallise or unmix. VASP then calculated the cells in r²SCAN+rVV10 at one k-point, without spin. A cell counts as relaxed if no force is over 0.15 eV/Å. A learned potential proposes how the ions follow a strain or a field, and directions in which it slides are pinned. That can leave one cell's modulus a fifth too high. The moduli are Voigt's averages, an upper bound. Neighbours are counted within 1.32 times the cation's usual distance to its three nearest anions, and their means are over the cations. The mean bond length averages each kind of bond's median. The formation energy is from the elements' crystals and molecules, whose runs had their own cutoff and k-meshes, with no correction. The electrons' responses are plain r²SCAN's. The spectrum is of independent electrons on a finer mesh, with the empty bands raised by HSE06's shift. Tauc's line is fitted where α is 30,000 to 200,000 per cm, and no gap is given where it ends well below the cells' lowest transitions. The index is at 633 nm, from ε∞ in a finite field, with that spectrum's dispersion.", "check_against_measurements": {"summary": "Against measurements on dense films and bulk glasses of oxides and oxynitrides, this method's mean error, and its root-mean-square error in a change, were: density 1% low and 5% (45 cases); Young's modulus 18% low and 21% (29 cases); index 1% high and 3% (34 cases); dielectric constant κ 3% low and 37% (76 cases); Tauc gap 13% low and 23% (31 cases, and 1 with no value). Over amorphous materials of all sorts, they were 1% high and 2% for 50 bond lengths, and 1% high and 13% for 53 coordination numbers. No formation energy or thermal conductivity was compared.", "properties": {"density": {"bar": "met", "least_change_taken_as_resolved": "12%"}, "Young's modulus": {"bar": "missed, with an error in a change of 21% (23% among films), against a bar of 11% and 64% for predicting no change", "least_change_taken_as_resolved": "26%"}, "refractive index": {"bar": "missed, with an error in a change of 4.1% among films, against a bar of 3.5% and 19% for predicting no change", "least_change_taken_as_resolved": "7%"}, "dielectric constant κ": {"bar": "missed, with an error in a change of 37% (45% among films), against a bar of 15% and 90% for predicting no change", "least_change_taken_as_resolved": "57%"}, "Tauc gap": {"bar": "missed, with an error in a change of 23%, against a bar of 9% and 39% for predicting no change", "least_change_taken_as_resolved": "26%"}, "mean bond length": {"bar": "missed, with an error in a change of 2.7% among films, against a bar of 2% and 22% for predicting no change", "least_change_taken_as_resolved": "4%"}, "mean coordination number": {"bar": "missed, with an error in a change of 13% (15% among films), against a bar of 10% and 69% for predicting no change", "least_change_taken_as_resolved": "17%"}}}, "atoms_in_the_cell": {"Al": 22, "O": 59, "Si": 4, "Zn": 18}, "density_g_per_cm3": 4.063, "youngs_modulus_gpa": 123.306, "mean_coordination": 4.455, "mean_bond_length_angstrom": 1.875, "formation_energy_ev_per_atom": -2.607, "bulk_modulus_gpa": 93.923, "shear_modulus_gpa": 48.122, "failures": [], "structure_from_the_learned_potential": {"cubic_cell_side_angstrom": 10.507, "positions_angstrom": {"Al": [[5.088, 3.809, 6.068], [6.423, 9.235, 7.894], [9.087, 0.459, 10.329], [2.843, 7.696, 1.531], [2.793, 9.417, 6.474], [9.124, 0.715, 2.909], [5.335, 0.503, 5.619], [10.019, 6.958, 2.403], [4.487, 9.982, 3.119], [4.26, 2.389, 9.099], [8.854, 5.282, 10.048], [4.877, 5.9, 3.187], [5.753, 6.784, 0.718], [10.319, 9.078, 4.697], [7.097, 3.989, 1.68], [9.841, 3.797, 3.371], [8.684, 7.979, 9.695], [1.048, 4.847, 8.018], [4.992, 2.732, 3.502], [1.106, 2.065, 9.048], [7.872, 8.915, 1.616], [6.382, 0.98, 1.093]], "O": [[9.014, 1.793, 6.722], [5.581, 9.736, 4.453], [0.065, 0.624, 9.297], [8.091, 9.173, 8.436], [10.498, 7.98, 9.066], [4.517, 7.248, 1.912], [6.889, 4.221, 6.477], [7.47, 0.994, 10.227], [4.692, 6.325, 9.84], [3.64, 0.371, 6.193], [3.626, 7.999, 5.785], [7.653, 0.048, 2.293], [4.519, 5.631, 6.405], [8.78, 9.32, 5.424], [0.782, 2.861, 2.722], [8.496, 7.871, 2.874], [5.318, 10.083, 1.583], [6.996, 7.954, 0.418], [9.166, 9.303, 0.422], [9.195, 1.999, 4.072], [7.962, 4.007, 0.208], [3.07, 5.993, 3.761], [5.656, 2.173, 5.134], [3.275, 3.396, 5.587], [8.258, 6.367, 5.48], [10.107, 3.917, 5.176], [5.714, 6.97, 4.414], [5.061, 9.216, 8.903], [3.929, 1.179, 3.346], [2.955, 9.003, 2.956], [8.189, 4.235, 3.034], [5.392, 4.406, 4.143], [2.511, 5.605, 8.689], [2.805, 8.802, 0.116], [1.883, 0.906, 1.288], [2.494, 5.902, 0.744], [2.751, 1.518, 8.711], [1.172, 9.124, 5.824], [1.006, 3.155, 7.686], [4.83, 1.443, 10.484], [3.813, 3.767, 10.137], [0.967, 2.979, 0.039], [1.012, 7.771, 1.673], [2.372, 8.799, 8.046], [0.243, 7.445, 4.143], [9.749, 1.366, 1.32], [6.519, 0.248, 6.94], [6.006, 5.377, 1.772], [6.112, 7.754, 6.873], [10.386, 5.144, 9.223], [6.168, 2.495, 2.105], [0.973, 1.616, 5.413], [0.132, 5.296, 2.801], [8.012, 6.417, 8.965], [3.446, 3.477, 2.627], [10.428, 10.141, 3.321], [9.372, 6.584, 0.682], [5.114, 2.832, 7.671], [1.073, 5.927, 6.564]], "Si": [[4.996, 7.106, 5.878], [3.409, 5.292, 9.989], [10.002, 2.293, 5.518], [0.731, 2.055, 1.309]], "Zn": [[3.559, 2.118, 1.284], [4.33, 10.042, 10.429], [2.699, 5.232, 5.593], [8.617, 10.393, 6.974], [2.225, 7.702, 4.276], [7.334, 4.817, 4.648], [1.303, 9.734, 2.075], [0.704, 6.619, 10.367], [10.09, 5.945, 5.285], [1.224, 9.507, 9.538], [2.345, 2.219, 4.055], [2.534, 1.989, 6.74], [7.465, 5.982, 7.235], [0.817, 7.735, 7.355], [2.023, 4.821, 2.47], [3.758, 7.836, 8.951], [7.049, 2.336, 7.103], [7.483, 8.062, 4.609]]}}, "structure_relaxed_by_dft": {"cubic_cell_side_angstrom": 10.493, "positions_angstrom": {"Al": [[5.089, 3.796, 6.061], [6.431, 9.227, 7.881], [9.07, 0.452, 10.318], [2.837, 7.691, 1.525], [2.79, 9.412, 6.473], [9.103, 0.72, 2.921], [5.348, 0.507, 5.614], [10.005, 6.958, 2.404], [4.493, 9.959, 3.114], [4.243, 2.37, 9.095], [8.83, 5.276, 10.025], [4.872, 5.888, 3.173], [5.747, 6.767, 0.707], [10.304, 9.081, 4.704], [7.096, 3.974, 1.664], [9.834, 3.791, 3.377], [8.669, 7.972, 9.692], [1.031, 4.848, 7.982], [4.99, 2.735, 3.495], [1.081, 2.07, 9.029], [7.844, 8.907, 1.622], [6.37, 0.979, 1.08]], "O": [[9.022, 1.807, 6.755], [5.602, 9.724, 4.446], [0.043, 0.628, 9.275], [8.092, 9.165, 8.435], [10.48, 7.973, 9.062], [4.502, 7.221, 1.893], [6.89, 4.203, 6.481], [7.453, 0.984, 10.193], [4.687, 6.298, 9.82], [3.655, 0.369, 6.177], [3.621, 7.994, 5.785], [7.638, 0.061, 2.286], [4.525, 5.621, 6.399], [8.769, 9.324, 5.434], [0.781, 2.855, 2.722], [8.476, 7.861, 2.875], [5.323, 10.055, 1.58], [6.984, 7.947, 0.419], [9.15, 9.291, 0.438], [9.189, 1.991, 4.096], [7.948, 3.978, 0.182], [3.069, 5.987, 3.756], [5.651, 2.172, 5.118], [3.275, 3.385, 5.57], [8.241, 6.361, 5.472], [10.117, 3.914, 5.176], [5.696, 6.963, 4.394], [5.048, 9.198, 8.863], [3.93, 1.171, 3.328], [2.962, 8.987, 2.954], [8.185, 4.21, 3.021], [5.391, 4.402, 4.136], [2.502, 5.578, 8.662], [2.798, 8.789, 0.112], [1.867, 0.91, 1.267], [2.48, 5.895, 0.732], [2.727, 1.505, 8.71], [1.162, 9.137, 5.831], [1.0, 3.153, 7.658], [4.827, 1.424, 10.468], [3.791, 3.743, 10.132], [0.933, 2.988, 0.03], [1.013, 7.764, 1.681], [2.362, 8.786, 8.038], [0.243, 7.455, 4.142], [9.717, 1.369, 1.325], [6.529, 0.265, 6.938], [6.006, 5.362, 1.758], [6.122, 7.759, 6.846], [10.345, 5.146, 9.171], [6.158, 2.492, 2.093], [0.986, 1.6, 5.418], [0.128, 5.297, 2.817], [7.972, 6.42, 8.968], [3.447, 3.475, 2.619], [10.41, 10.133, 3.32], [9.357, 6.566, 0.684], [5.087, 2.822, 7.662], [1.08, 5.935, 6.541]], "Si": [[4.995, 7.099, 5.866], [3.398, 5.272, 9.97], [10.005, 2.295, 5.537], [0.712, 2.06, 1.302]], "Zn": [[3.559, 2.09, 1.295], [4.331, 10.008, 10.403], [2.7, 5.222, 5.582], [8.653, 10.391, 6.998], [2.219, 7.691, 4.277], [7.33, 4.797, 4.645], [1.307, 9.729, 2.079], [0.704, 6.608, 10.35], [10.074, 5.944, 5.267], [1.226, 9.508, 9.512], [2.344, 2.194, 4.05], [2.547, 1.988, 6.736], [7.458, 5.972, 7.231], [0.799, 7.739, 7.34], [2.018, 4.818, 2.467], [3.753, 7.804, 8.912], [7.045, 2.321, 7.132], [7.452, 8.082, 4.615]]}}, "run_times": ["melt and quench on the learned potential PET-MAD-S 1.6 (with VASP's single points, to correct its pressure), 6 runs (97 to 103 atoms): 1,579 to 5,107 s each on 16 vCPUs (AMD EPYC, Intel Xeon).", "r²SCAN+rVV10 relaxation in VASP, 6 runs (97 to 103 atoms): 824 to 1,642 s each on 16 vCPUs (AMD EPYC).", "r²SCAN response to a field in VASP, 4 runs (97 to 101 atoms): 659 to 2,387 s each on 16 vCPUs (AMD EPYC, Intel Xeon).", "r²SCAN+rVV10 force constants in VASP, 4 runs (97 to 101 atoms): 843 to 1,770 s each on 16 vCPUs (AMD EPYC, Intel Xeon).", "r²SCAN+rVV10 elastic constants in VASP, 6 runs (97 to 103 atoms): 1,643 to 2,193 s each on 16 vCPUs (AMD EPYC, Intel Xeon).", "HSE06 levels in VASP, 4 runs (97 to 101 atoms): 109 to 265 s each on 16 vCPUs (AMD EPYC, Intel Xeon).", "r²SCAN optical spectrum in VASP, 4 runs (97 to 101 atoms): 1,054 to 1,271 s each on 16 vCPUs (AMD EPYC)."]}